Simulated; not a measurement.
{"formula": "TaMoC", "space_group": "P4/nmm", "property": "relaxed structure and formation energy", "method": {"name": "r²SCAN", "program": "dft", "known_error": "On alloys and other crystals with few anions or none in our tests, it missed measured formation enthalpies by 0.05 eV per atom and volumes by 1.5% on average. Its competing phases and elements may have used any of our builds. Put on one zero, their energies agreed within 0.13 meV per atom in nine of ten, but about one magnetic run in fifty ended in another state."}, "notes": ["A learned potential took the relaxation's first steps, and DFT finished it. No distortion of lower symmetry was looked for, except any that an order of spins or orbitals brings, so the crystal may be unstable against one.", "The values with spin–orbit coupling rest on a further run, with no atom moved. All the others leave it out.", "The hull is built from a list of measured and predicted phases of these elements, in the same method. Most of those were relaxed by a learned potential and then loosely by DFT, which in a few left the potential's cell as it was.", "In our tests the cohesive energies of 22 transition metals missed by 0.4 eV per atom on average, and a compound carries its elements' errors in proportion.", "The states at the Fermi level are averaged over about 0.1 eV.", "The formation energy is relative to bcc Ta, bcc Mo and graphite.", "Our list of phases has no other structure of this formula, so none was compared."], "values": {"formation_energy_eV_per_atom": -0.465, "energy_above_hull_meV_per_atom": 3, "cohesive_energy_eV_per_atom": 7.53, "band_gap_eV": 0.0, "states_at_fermi_level_per_eV_per_atom": 0.56, "unenhanced_sommerfeld_coefficient_mJ_per_K2_per_mol_of_atoms": 1.32, "density_g_per_cm3": 12.44, "volume_Å3_per_atom": 12.85, "magnetic_order": "none", "formation_energy_with_spin_orbit_eV_per_atom": -0.46, "band_gap_with_spin_orbit_eV": 0.0, "states_at_fermi_level_with_spin_orbit_per_eV_per_atom": 0.56, "dimensions_of_bonding": 3, "is_polar": false, "nearest_neighbours_Å": {"Mo–C": 2.12, "Ta–C": 2.16}, "neighbours": {"Ta": "5 C (1 at 2.16 and 4 at 2.24 Å), 5 Mo (4 at 3.05 and 1 at 3.41 Å) and 8 Ta (4 at 3.15 and 4 at 3.17 Å)", "Mo": "1 C at 2.12 Å, 8 Mo (4 at 2.61 and 4 at 3.17 Å) and 5 Ta (4 at 3.05 and 1 at 3.41 Å)", "C": "1 Mo at 2.12 Å and 5 Ta (1 at 2.16 and 4 at 2.24 Å) [CMoTa₅ octahedron]"}, "lowest_mixture_of_other_formulas": [{"formula": "Ta4MoC4", "space_group": "I4/m", "share_of_atoms": 0.75, "formation_energy_eV_per_atom": -0.624, "structure_is_from": "Alexandria"}, {"formula": "Mo", "share_of_atoms": 0.25}], "energy_above_that_mixture_meV_per_atom": 3}, "structure": {"origin_choice": 2, "cell": {"a": 3.168, "c": 7.684}, "sites": [["Ta", "2c", 0.25, 0.25, 0.1437], ["Mo", "2c", 0.25, 0.25, 0.587], ["C", "2c", 0.25, 0.25, 0.8627]], "relaxed_in": "r²SCAN", "before_relaxation": {"source": "a guess, made by putting other elements into another crystal's structure, and relaxing or resizing it with learned potentials", "space_group": "P4/nmm", "origin_choice": 2, "cell": {"a": 3.164, "c": 7.651}, "sites": [["Ta", "2c", 0.25, 0.25, 0.1505], ["Mo", "2c", 0.25, 0.25, 0.5911], ["C", "2c", 0.25, 0.25, 0.866]]}}, "notes_on_the_results": {"notes": ["Through its 5 C, Ta shares edges with 8 Ta, and corners with 4 Ta (Ta–C–Ta 177°). That count leaves out Mo.", "The relaxed crystal is itself among the listed phases, one built by analogy with a form of TaMoN.", "No lower state came from starting with parallel or opposed spins."]}, "run_times": {"relaxation_and_ground_state": ["The learned potential PET-MAD, first guess at the structure, which DFT may not use (6 atoms): 13 s on 4 vCPUs (AMD EPYC).", "r²SCAN single point, 11 runs: from 4 s (6 atoms, 100 k-points, spin-polarised) to 21 s (12 atoms, 256 k-points, spin-polarised, light settings) on 4 vCPUs (AMD EPYC), summing to 99 s.", "r²SCAN single point (12 atoms, 192 k-points, spin-polarised, light settings): 7 s on 16 vCPUs (AMD EPYC).", "r²SCAN relaxation (6 atoms, 486 k-points, 7 steps): 15 s on 4 vCPUs (AMD EPYC).", "r²SCAN relaxation (6 atoms, 1,152 k-points, 4 steps): 5 s on 16 vCPUs (AMD EPYC).", "r²SCAN single point with band energies (6 atoms, 576 k-points, bands at 270 k-points): 10 s on 4 vCPUs (AMD EPYC).", "r²SCAN single point with density of states (6 atoms, 324 k-points, 2,592-point k-mesh for the density of states): 6 s on 4 vCPUs (AMD EPYC).", "r²SCAN+SOC single point with density of states (6 atoms, 324 k-points, 2,592-point k-mesh for the density of states): 18 s on 16 vCPUs (Intel Xeon).", "Together these used 18 vCPU-minutes."]}}